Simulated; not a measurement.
{"formula": "KAgHg2Cl6", "space_group": "C2/c", "property": "Bader charges", "method": {"name": "r²SCAN+rVV10, with Bader's analysis of the density", "program": "our DFT code", "known_error": "In our tests on over 100 crystals, our DFT code's and VASP's mean charges of an element differed by 0.01 e in the median, and by about 0.3 e at most, in perchlorates, where our DFT code's match a calculation with all the electrons."}, "notes": ["Sites are numbered by element in the order of the structure's list, and are given only where an element's atoms differ by 0.05 e or more.", "A Bader charge is not an oxidation state: in a salt it's usually smaller, and in an alloy it also counts how the atoms share the space.", "Our own script averages the atoms' charges, and gives any maximum of the density on a bond between two like atoms of a non-metal or metalloid to those atoms.", "The values leave out spin–orbit coupling.", "The remaining notes are on the crystal's structure and ground state.", "r²SCAN+rVV10 puts Cu's and Ag's filled d levels too high, so such a compound's gap is typically 1 to 2 eV too narrow, and can close."], "caution": "The crystal's structure or ground state is in some doubt; see the notes after the results.", "structure": {"cell": {"a": 13.731, "b": 11.279, "c": 7.079, "beta": 103.98}, "sites": [["K", "4e", 0, 0.1811, 0.25], ["Ag", "4e", 0, 0.5376, 0.25], ["Hg", "8f", 0.2375, 0.3996, 0.1675], ["Cl", "8f", 0.1254, 0.0221, 0.6017], ["Cl", "8f", 0.1165, 0.2824, -0.0489], ["Cl", "8f", 0.1288, 0.3976, 0.4783]], "relaxed_in": "r²SCAN+rVV10", "starting_structure": "a calculated one from the Alexandria database"}, "values": {"mean_charges_e": {"K": 0.87, "Ag": 0.6, "Hg": 0.9, "Cl": -0.55}, "charges_of_unlike_sites_e": {"Cl1": -0.51, "Cl2": -0.49, "Cl3": -0.64}, "mean_basin_volumes_Å3": {"K": 20.6, "Ag": 19.4, "Hg": 22.8, "Cl": 29.7}}, "ground_state": {"method": "r²SCAN+rVV10", "program": "our DFT code", "energy_above_hull_meV_per_atom": 21, "magnetic_order": "none"}, "notes_on_the_results": {"notes": ["The remaining notes are on the crystal's structure and ground state.", "The crystal's relaxation moved far from the starting structure."]}, "run_times": {"this_property": ["Our DFT code, r²SCAN+rVV10 single point with Bader charges (20 atoms, 90 k-points): 36 s on 16 vCPUs (Intel Xeon)."]}}